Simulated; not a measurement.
{"formula": "Ba6PdP2", "space_group": "C2/m", "property": "magnetic ground state among collinear orders", "method": {"name": "r²SCAN+rVV10", "program": "dft", "known_error": "On metals with no moment on V to Ni or in an f shell in our tests, it told rightly whether a magnet has a net moment or is an antiferromagnet in 4 of 7, gave moments to 7 of 18 that have no magnetic order, and made weak magnets' moments several times too large. Its competing phases and elements may have used any of our builds. Put on one zero, their energies agreed within 0.13 meV per atom in nine of ten, but about one magnetic run in fifty ended in another state."}, "notes": ["The moments are spins alone, and a site's is that within a sphere whose radius is about 0.4 of its atom's shortest bond.", "A label such as Ba1 counts that element's sites, in the structure's order."], "caution": "Some of these results are doubtful; see the notes after them.", "structure": {"cell": {"a": 20.62, "b": 4.628, "c": 9.292, "beta": 104.58}, "sites": [["Ba", "4i", 0.1585, 0, 0.0976], ["Ba", "4i", 0.1746, 0, 0.5732], ["Ba", "4i", 0.4908, 0, 0.7576], ["Pd", "2a", 0, 0, 0], ["P", "4i", 0.3339, 0, 0.666]], "relaxed_in": "r²SCAN+rVV10", "starting_structure": "a calculated one from the Alexandria database"}, "values": {"magnetic_order": "antiferromagnetic", "kind_of_order_is_decided_in_this_method": true, "net_moment_μB_per_formula_unit": 0.0, "site_moments_μB": {"Ba1": [0.01, -0.01], "Ba2": [0.01, -0.01], "P": [0.01, -0.01]}, "list_of_orders": [{"order": "spins opposed in all of the Ba1–Ba3 pairs at 4.29 Å and none of the Ba3–Ba3 pairs at 4.91 Å", "energy_meV_per_magnetic_atom": -8.1}, {"order": "spins opposed in all of the Ba3–Ba3 pairs at 4.91 Å", "energy_meV_per_magnetic_atom": -7.1}, {"order": "the ground state's order (spins opposed in 1/3 of the Ba2–P pairs at 3.18 Å)", "energy_meV_per_magnetic_atom": -6.4}, {"order": "spins opposed in all of the Ba3–P pairs at 3.14 Å, 1/3 of the Ba2–P pairs at 3.18 Å, all of the Ba1–Ba3 pairs at 4.29 Å and none of the Ba3–Ba3 pairs at 4.91 Å", "energy_meV_per_magnetic_atom": -3.2}, {"order": "parallel spins", "energy_meV_per_magnetic_atom": 0}]}, "ground_state": {"method": "r²SCAN+rVV10", "program": "dft", "energy_above_hull_meV_per_atom": 37}, "notes_on_the_results": {"notes": ["By their coarse meshes of k-points, the list's energies can be several meV off.", "Spins are opposed in 1/3 of the Ba2–P pairs at 3.18 Å and in none of the Ba1–Ba2 pairs at 4.35 Å. Each spin is spread over several atoms or lies between them. The spin density's absolute value adds up to 1.77 μB per formula unit, and the moments within atomic spheres, without their signs, to 0.07. The state that counts as parallel spins has a net moment of 1.00 μB per formula unit, though part of that state's own spin density is opposed, so that its absolute value adds up to 1.96. DFT often gives a metal weak moments that the real one lacks, so this one's may not be real.", "This is the lowest state found from 17 collinear starts. The list's distances and energies, per magnetic atom, are from rougher runs with fewer k-points, on the structure relaxed from parallel spins. With the two compared states relaxed and with the full k-points, this state lies 9.3 meV per magnetic atom below parallel spins. Most of the moment lies outside the spheres of the atoms that count as magnetic, so these energies aren't couplings between those atoms' spins. The list leaves out the starts that lost their opposed spins, or that were compared only on other k-points, and some higher states. With the full k-points, the start that is lowest in the list ends 0.4 meV per magnetic atom above this order, before either is relaxed. The atoms that count as magnetic here are 2/3 of the Ba and all of the P."]}}